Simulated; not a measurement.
{"formula": "KBaSiO3(OH)", "space_group": "P2_1", "property": "band gap", "method": {"name": "HSE06, without phonons or spin–orbit coupling, but for the values that name the coupling", "program": "dft", "known_error": "In our tests on crystals other than halides to which it gave 4 to 6 eV, HSE06 missed 14 measured band gaps by 0.4 eV on average, nearly always too narrow, and 28 edges of absorption by as much, either way."}, "values": {"band_gap_eV": 5.69, "gap_type": "direct", "valence_top_at": "Γ", "conduction_bottom_at": "Γ", "least_direct_gap_eV": 5.69, "band_gap_with_spin_orbit_eV": 5.69}, "structure": {"cell": {"a": 5.805, "b": 8.069, "c": 5.948, "beta": 118.6}, "sites": [["K", "2a", 0.1281, 0, 0.3014], ["Ba", "2a", 0.4811, 0.2534, 0.9989], ["H", "2a", 0.0129, 0.2836, 0.4459], ["Si", "2a", 0.2056, 0.5181, 0.3789], ["O", "2a", 0.009, 0.6746, 0.3283], ["O", "2a", 0.0143, 0.3436, 0.2988], ["O", "2a", 0.3436, 0.5171, 0.1989], ["O", "2a", 0.4109, 0.5007, 0.6821]], "relaxed_in": "r²SCAN", "starting_structure": "a calculated one from the Materials Project"}, "ground_state": {"method": "r²SCAN", "program": "dft", "energy_above_hull_meV_per_atom": 22, "band_gap_eV": 4.65, "magnetic_order": "none"}, "notes_on_the_results": {"notes": ["Spin–orbit coupling doesn't change the gap in r²SCAN on this structure, and so is taken not to change HSE06's."]}, "run_times": {"this_property": ["HSE06 single point with band energies (16 atoms, 24 k-points, bands at 4 k-points): 28 s on 16 vCPUs (Intel Xeon).", "r²SCAN+SOC single point with band energies (16 atoms, 48 k-points, with a search for the band edges over many further k-points): 94 s on 16 vCPUs (Intel Xeon).", "Together these used 33 vCPU-minutes.", "Of these, the runs added for a study of the band edges with spin–orbit coupling (methods run: r²SCAN+SOC) used 25 vCPU-minutes.", "A calculation may also rest on runs that weren't added for it."]}}